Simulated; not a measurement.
{"formula": "K5TcO4Cl2", "space_group": "Amm2", "property": "Bader charges", "method": {"name": "r²SCAN, with Bader's analysis of the density", "program": "our DFT code", "known_error": "In our tests on over 100 crystals, our DFT code's and VASP's mean charges of an element differed by 0.01 e in the median, and by about 0.3 e at most, in perchlorates, where our DFT code's match a calculation with all the electrons."}, "notes": ["A Bader charge is not an oxidation state: in a salt it's usually smaller, and in an alloy it also counts how the atoms share the space.", "Our own script averages the atoms' charges, and gives any maximum of the density on a bond between two like atoms of a non-metal or metalloid to those atoms.", "The remaining notes are on the crystal's structure and ground state.", "r²SCAN can choose the wrong magnetic order, or give one to a crystal that really has none."], "caution": "The crystal's structure or ground state is in some doubt; see the notes after the results.", "values": {"mean_charges_e": {"K": 0.85, "Tc": 2.09, "O": -1.16, "Cl": -0.84}, "mean_basin_volumes_Å3": {"K": 20.8, "Tc": 14.0, "O": 20.2, "Cl": 34.7}}, "structure": {"cell": {"a": 8.341, "b": 9.937, "c": 6.604}, "sites": [["K", "2a", 0, 0, 0], ["K", "8f", 0.2931, 0.1837, 0.3918], ["Tc", "2b", 0.5, 0, 0.9017], ["O", "4c", 0.3245, 0, 0.068], ["O", "4e", 0.5, 0.1447, 0.7257], ["Cl", "4d", 0, 0.1976, 0.6561]], "relaxed_in": "r²SCAN", "starting_structure": "a calculated one from the Alexandria database"}, "ground_state": {"method": "r²SCAN", "program": "our DFT code", "energy_above_hull_meV_per_atom": 35, "magnetic_order": "antiferromagnetic"}, "notes_on_the_results": {"notes": ["The remaining notes are on the crystal's structure and ground state.", "Without a U, the gap in r²SCAN of a compound with moments on an open d shell can be several times too narrow."]}, "run_times": {"this_property": ["Our DFT code, r²SCAN single point with Bader charges (24 atoms, 72 k-points, spin-polarised): 2.0 min on 16 vCPUs (Intel Xeon)."]}}